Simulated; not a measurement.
{"formula": "KNiPS4", "space_group": "P4_2/mnm", "property": "lattice thermal conductivity", "of": {"temperature_K": 600}, "method": {"name": "the phonons' Boltzmann equation with three-phonon, four-phonon and isotope scattering, and wave-like tunnelling between branches, on forces from r²SCAN+rVV10", "program": "The DFT code, phono3py 4.13 and FourPhonon 1.3, with our own scripts for the force constants", "known_error": "In our tests near 300 K, some in PBEsol, crystals that were too anharmonic for this method or had imaginary modes came out at 0.3 to 4 times the measured value."}, "notes": ["The crystal is taken as perfectly ordered, and any mixing of its elements on one kind of site, as in a solid solution, would usually lower the conductivity, and greatly if their masses differ widely.", "An element's sites are numbered in the order in which the structure lists them.", "Wavevectors q are in the reciprocal axes of the conventional cell.", "The remaining notes are on the crystal's structure and ground state.", "The gap in r²SCAN+rVV10 is typically 20 to 30% too narrow, by our tests."], "caution": "Some of these results are doubtful; see the notes after them.", "values": {"conductivity_W_per_m_K": null}, "structure": {"cell": {"a": 8.243, "c": 10.558}, "sites": [["K", "4d", 0, 0.5, 0.25], ["Ni", "2a", 0, 0, 0], ["Ni", "2b", 0, 0, 0.5], ["P", "4f", 0.2495, 0.2495, 0], ["S", "8i", 0.2337, 0.4969, 0], ["S", "8j", 0.1354, 0.1354, 0.1463]], "relaxed_in": "r²SCAN+rVV10", "starting_structure": "a calculated one from the Materials Project"}, "ground_state": {"method": "r²SCAN+rVV10", "program": "dft", "energy_above_hull_meV_per_atom": 19, "magnetic_order": "none"}, "notes_on_the_results": {"notes": ["The conductivity isn't settled, since at 600 K the calculated widths of its phonons are on average 11.3% of their frequencies, and we trust this perturbation theory only up to 8%. Without four-phonon scattering, whose calculated rates are unsure once they are so high, the mean width would be 6.7%. The fitted force constants give no imaginary phonon.", "The solution itself came to 0.75 W/(m K), as a mean over directions. That and the figures below may be far off, and count as no values. In our tests, crystals that were too anharmonic mostly came out at 0.4 to 0.9 times their measured conductivities, but CuI at 4 times. The force constants were fitted to the forces in 50 randomly displaced supercells, with Born charges found by perturbation theory with r²SCAN.", "By direction, the solution came to 0.96 W/(m K) in the plane of a and b, and 0.32 along c.", "The heat capacity is 1.55 MJ/(m³ K). In displacements as large as classical thermal motion's, the cubic forces are 24% of the harmonic ones. The strongest bonds set that figure, which says little of a loosely held atom. Over all the modes, most of which carry little heat, the phonons' widths are on average 11.3% of their frequencies, and would be 6.7% without four-phonon scattering. Four-phonon collisions make 28% of the scattering of those that carry the heat.", "Half of the heat is carried by phonons below 67 cm⁻¹, and nine tenths below 234, in a spectrum that reaches 622 and whose widest gap runs from 435 to 547. Half is carried by free paths of over 2.5 nm, in modes that hold 3.0% of the heat capacity. Half is carried by phonons that are faster than 2.6 km/s, and half by those that live longer than 0.74 ps. These medians follow whichever modes still carry the heat, so more scattering can raise them. Those figures are of the mean over directions. In the worst one, half of the heat is carried by modes that hold 0.20% of the heat capacity, and the carriers' velocities have a median component that way of 1.3 km/s, and their lifetimes a median of 3.7 ps. In the best, those are 2.2%, 2.1 km/s and 0.71 ps.", "By frequency, in steps of 50 cm⁻¹ from zero, the shares of the heat are 38, 24, 13, 5, 15 and 3%, with 2% above 300. By branch, counted from the lowest at each wavevector, the first 6 carry 9, 6, 10, 5, 3 and 2%, and the other 78 together 64%.", "These are the 8 modes with the largest shares of the heat on this mesh of 245 wavevectors, each with its number of equivalent wavevectors, its frequency, speed and lifetime, and their joint share: branch 3 at q = (0, 0, 1/5), ×2, 20 cm⁻¹, 3.0 km/s, 14 ps, 2.9%; branch 3 at q = (2/7, 1/7, 2/5), ×16, 37 cm⁻¹, 3.6 km/s, 1.8 ps, 2.3%; branch 9 at q = (3/7, 1/7, 1/5), ×16, 67 cm⁻¹, 5.2 km/s, 0.70 ps, 1.9%; branch 10 at q = (3/7, 2/7, 1/5), ×16, 68 cm⁻¹, 5.4 km/s, 0.59 ps, 1.7%; branch 10 at q = (3/7, 2/7, 2/5), ×16, 67 cm⁻¹, 4.5 km/s, 0.77 ps, 1.6%; branch 9 at q = (3/7, 1/7, 2/5), ×16, 67 cm⁻¹, 4.9 km/s, 0.66 ps, 1.6%; branch 3 at q = (1/7, 0, 1/5), ×8, 25 cm⁻¹, 2.2 km/s, 3.8 ps, 1.3%; branch 4 at q = (1/7, 0, 2/5), ×8, 37 cm⁻¹, 3.4 km/s, 2.2 ps, 1.3%. The modes nearest Γ also stand for the longer waves that the mesh misses, so their shares, and those of the lowest frequencies, depend on the mesh. The four-phonon rates are sampled at random, so the lifetime and share of a mode that is scattered mostly that way can be far off.", "It would be 30% higher without four-phonon scattering, 1% higher with one isotope of each element, and 1% lower by relaxation times, which treat every collision as resisting the flow. Tunnelling between modes gives 44% of it, or 0.33 W/(m K), which is left out of the shares of the heat above. Our own correction for the longest sound waves, which phono3py's mesh samples poorly, gives 3% of the conductivity. In grains of 100 nm, whose walls scatter every phonon, it is 0.73 W/(m K), or 97% as much. That includes 0.33 W/(m K) of tunnelling, which was calculated again with the walls' scattering added to the modes' widths. Of the heat in those grains, tunnelling aside, half is carried below 67 cm⁻¹ and nine tenths below 234, and the lowest three branches carry 23%. With tunnelling, the conductivity within such a grain is 0.94 W/(m K) along a, 0.94 along b and 0.29 along c. Tunnelling isn't calculated again for the mean values without four-phonon scattering and with one isotope of each element, but is held at 0.33 W/(m K).", "By the fitted force constants, the lowest optical mode at Γ is 35 cm⁻¹, moving the atoms mostly perpendicular to c, with 56% of its kinetic energy on S (29% on S1 and 27% on S2), 27% on Ni (14% on Ni2 and 13% on Ni1) and 15% on P; and the lowest mode of the waves that double the cell, at Z, is 18 cm⁻¹, moving the atoms mostly perpendicular to c, with 47% of its kinetic energy on S (24% on S1 and 23% on S2), 21% on K, 20% on Ni (11% on Ni1) and 11% on P. Under 40 cm⁻¹ the fit can be off by tens of cm⁻¹, and can hide a weak instability. A mode can be low because its atoms are heavy, so these shares needn't show which atom is held most loosely.", "At 600 K its phonons are strongly damped. Heat then also shifts their frequencies, which is left out, and can change the value by a third or more.", "A separate calculation of its harmonic spectrum, by frozen waves, found no imaginary mode at its own wavevectors."]}, "run_times": {"this_property": ["Drawing of randomly displaced supercells: 2 s on 4 vCPUs (Intel Xeon).", "r²SCAN+rVV10 single point, 54 runs: from 12 s (84 atoms, 4 k-points) to 1.8 min (140 atoms, 2×2×2 k-mesh) on 16 vCPUs (AMD EPYC), summing to 25 min.", "r²SCAN DFPT permittivity and Born charges with their ground state (28 atoms, 36 k-points, further k-points of its own for the field's response): 36 s on 16 vCPUs (AMD EPYC).", "phono3py and FourPhonon, phonon Boltzmann transport with three-phonon scattering and randomly sampled four-phonon processes, after a fit of force constants to given forces (28 atoms, 245 three-phonon q-points): 3.2 min on 16 vCPUs (Intel Xeon).", "Together these used 7.8 vCPU-hours."]}}